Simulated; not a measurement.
{"formula": "GeSi", "space_group": "F-43m", "property": "point defect", "of": {"defect": "As on Ge's site"}, "method": {"name": "r²SCAN supercell at one k-point, searched from several starting structures in PBEsol, corrected for its size, and set against HSE06's band edges", "program": "VASP 6.6.1, with our DFT code for the band edges and the permittivity, and pydefect 0.10.1 for the correction", "known_error": "Twenty donors' levels were 0.15 eV from measured ones on average, but the seven deeper than 0.1 eV were 0.4 off and the worst 1.4; formation energies were 0.5 eV off for Schottky and Frenkel pairs, nearly all in halides, and a like calculation of neutral oxygen vacancies was 0.8 eV off."}, "notes": ["Charges from +1 to −1 were calculated, in a supercell of 54 atoms whose images lie 11.8 Å apart. There, at one mean-value k-point, away from Γ, VASP relaxed ten defect structures with PBEsol, and then, with r²SCAN, the best at each charge that the defect held. A relaxation stops, often at its first step in the second functional, once it is predicted to gain under 4 meV more in the first or 8 meV in the second, and that gain is counted. One that runs out of steps may have up to 50 meV left. The size correction (after Kumagai and Oba) uses a static permittivity of 13.0.", "Only the nearest neighbours are listed, so longer bonds may be left out."], "caution": "Some of these results are doubtful; see the notes after them.", "structure": {"cell": {"a": 5.545}, "sites": [["Ge", "4a", 0, 0, 0], ["Si", "4c", 0.25, 0.25, 0.25]], "relaxed_in": "r²SCAN", "starting_structure": "a calculated one from the Materials Project"}, "values": {"host_band_gap_eV": 1.1, "stable_charges": [1, 0], "further_charges_may_be_stable": true, "transition_levels": [{"charges": "+1/0", "above_valence_band_eV": null, "below_conduction_band_eV": null}], "formation_energy_with_fermi_level_at_valence_band_top_eV": {"+1": 0.07, "0": null}, "formation_energy_with_fermi_level_in_mid_gap_eV": 0.62, "growth_for_these_energies": {"favours_the_defect": "most", "chemical_potentials_from_elements_at_0_K_eV": {"As": -0.25, "Ge": 0.0}, "in_equilibrium_with": ["the phases into which the crystal would decompose, in its place", "elemental Ge", "elemental Si", "solid SiAs (structure by analogy)"]}}, "ground_state": {"method": "r²SCAN", "program": "our DFT code", "energy_above_hull_meV_per_atom": 13, "magnetic_order": "none"}, "notes_on_the_results": {"notes": ["Aligned by the mean electrostatic potential, HSE06's valence-band top lies 0.20 eV below r²SCAN's, and its conduction-band bottom 0.13 eV above r²SCAN's, whose gap is 0.78 eV with the supercell's settings. Unless it is said below, a deep level stays put while those edges move, so its depth changes by that edge's shift.", "The level (+1/0) isn't settled: at a charge of 0, the search for a trapped electron found only one that has at most a quarter of its orbital on any one atom, and whose depth this method can't give. It isn't known whether the defect can turn negative.", "At a charge of +1, it has 4 Si at 2.44 Å, where Ge had 4 Si at 2.40 Å.", "These energies put the crystal 13 meV per atom above its competing phases of other formulas, which is within the functional's error, so it is taken as level with them, which narrows the chemical potentials' range or fixes them.", "At a charge of −1 the extra electrons spread widely from each of the search's usual starting structures that settled in PBEsol, whose conduction band lies too low. So four distorted starting structures were relaxed again at a k-point where that band lies 0.15 eV higher. None gave a settled structure with those electrons localised in the gap. A DX centre isn't ruled out.", "These further numbers aren't settled. By r²SCAN's own states, at +1, 0 and −1, (+1/0) lies 0.10 eV inside the conduction band. A carrier in a wide orbital is counted from its band edge there, and moves with it from r²SCAN to HSE06. The energy of an electron in a wide orbital depends on the cell. At its one k-point, the perfect crystal's lowest empty level lies 0.43 eV above the conduction-band bottom. At a charge of 0 the search for a trapped electron found one that is bound by 0.02 eV, but only 17% of it lies on its leading atom. The distortion that traps the electron costs 0.11 eV, so that its light would peak at 0.97 eV.", "These numbers aren't settled, and are only for information. With the Fermi level at the valence-band top, the formation energy came out at 1.15 eV or less at a charge of 0. A bound isn't a run's energy, but that of the next charge with a weakly bound carrier added.", "With the Fermi level at the valence-band top, the formation energy is 2.81 eV at a charge of −1. By these runs that charge is never stable, and in a larger cell the defect may not keep it.", "Another form of this crystal is 5 meV per atom lower, so this one may be unstable to a distortion that this supercell can't hold.", "The remaining notes are on the crystal's structure and ground state.", "At its size, the gap in r²SCAN is typically 20 to 40% too narrow, by our tests, and can be under half the real one."]}, "run_times": {"this_property": ["Our DFT code, r²SCAN single point (2 atoms, 6×6×6 k-mesh): 2 s on 4 vCPUs (AMD EPYC 9R05).", "Our DFT code, HSE06 single point with band energies (2 atoms, 7×7×7 k-mesh, bands at 2 k-points): 6 s on 16 vCPUs (AMD EPYC).", "Our DFT code, r²SCAN single point with band energies (2 atoms, 432 k-points, bands at 4 k-points): 3 s on 4 vCPUs (Intel Xeon 6975P-C).", "Our DFT code, r²SCAN DFPT Γ-point phonons, permittivity and Born charges with their ground state (2 atoms, 7×7×7 k-mesh, 10×10×10 k-mesh for the density and further k-points of its own for the field's response): 12 s on 4 vCPUs (Intel Xeon 6975P-C).", "pydefect, finite-size charge corrections, 15 runs: 2 s each on 4 vCPUs, summing to 30 s.", "Its runs, timed or not, include those on the perfect crystal, and any on an element, but not those behind its hull of competing phases."]}}